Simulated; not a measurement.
{"formula": "HgZnS2", "space_group": "Pna2_1", "property": "phonon spectrum", "method": {"name": "harmonic phonons by finite displacements in r²SCAN", "program": "The DFT code for the forces and phonopy 4.13 for the interpolation, with our own scripts for the force constants and sums", "known_error": "In our tests of r²SCAN on insulators without moments, the highest optical frequency at Γ, without any longitudinal shift, was typically 1.3% from the measured one (91 crystals) and the entropy at 298 K 1.2% (62), with nine in ten within about 6 and 4%, but one soft polar mode was 30% too low."}, "notes": ["The force constants are from frozen waves at 8 distinct wavevectors, on a superlattice that is at least 13 Å across.", "The LO–TO splitting is from Born charges and ε∞ found by perturbation theory with r²SCAN.", "The optical frequencies at Γ are without the shift of the longitudinal modes.", "The sums over the modes are given whether or not the crystal survives to each temperature, and leave out anharmonicity and thermal expansion.", "An instability between the calculated wavevectors could be missed, as could a weak one to a uniform strain.", "The Debye temperature is that of a Debye spectrum with the same mean frequency, and can lie far from the usual one, which rests on the sound waves.", "The dispersion's lines are in the reciprocal axes of the conventional cell, and run from Γ up to the wave that doubles the primitive cell. A point with * is interpolated, which is least sure for the lowest branches, and can make a real mode imaginary. At ζ = 0 the longitudinal modes have their shift for that direction.", "Wavevectors q are in the reciprocal axes of the conventional cell.", "The values leave out spin–orbit coupling."], "caution": "The crystal's structure or ground state is in some doubt; see the notes after the results.", "structure": {"cell": {"a": 6.876, "b": 8.001, "c": 6.549}, "sites": [["Hg", "4a", 0.0878, 0.1244, 0], ["Zn", "4a", 0.0781, 0.6258, 0.0032], ["S", "4a", 0.0664, 0.6099, 0.6467], ["S", "4a", 0.0975, 0.1397, 0.6096]], "relaxed_in": "r²SCAN", "starting_structure": "a calculated one from the Alexandria database"}, "values": {"has_imaginary_modes": false, "highest_frequency_cm-1": 329, "optical_frequencies_at_gamma_cm-1": [29, 31, 33, 35, 41, 44, 50, 50, 53, 65, 71, 83, 85, 88, 124, 125, 145, 148, 156, 158, 159, 217, 221, 224, 230, 230, 236, 251, 261, 263, 263, 266, 271, 278, 286, 293, 294, 300, 309, 309, 314, 315, 317, 320, 323], "highest_longitudinal_frequency_at_gamma_cm-1": 329, "frequencies_at_zone_boundary_cm-1": {"q = (1/2, 0, 0)": [27, 27, 29, 29, 35, 35, 41, 41, 48, 48, 50, 50, 80, 80, 85, 85, 102, 102, 140, 140, 152, 152, 155, 155, 227, 227, 228, 228, 241, 241, 257, 257, 261, 261, 275, 275, 283, 283, 288, 288, 307, 307, 313, 313, 318, 318, 324, 324], "q = (0, 0, 1/2)": [27, 27, 28, 28, 33, 33, 37, 37, 48, 48, 52, 52, 78, 78, 80, 80, 110, 110, 143, 143, 154, 154, 161, 161, 221, 221, 230, 230, 245, 245, 250, 250, 268, 268, 272, 272, 291, 291, 293, 293, 305, 305, 306, 306, 317, 317, 321, 321], "q = (0, 1/2, 1/2)": [28, 28, 33, 33, 36, 36, 47, 47, 49, 49, 56, 56, 81, 81, 87, 87, 111, 111, 138, 138, 154, 154, 158, 158, 223, 223, 239, 239, 245, 245, 256, 256, 270, 270, 278, 278, 285, 285, 296, 296, 302, 302, 309, 309, 315, 315, 320, 320], "q = (1/2, 0, 1/2)": [29, 29, 29, 29, 40, 40, 40, 40, 49, 49, 49, 49, 81, 81, 81, 81, 129, 129, 129, 129, 158, 158, 158, 158, 233, 233, 233, 233, 249, 249, 249, 249, 268, 268, 268, 268, 289, 289, 289, 289, 302, 302, 302, 302, 320, 320, 320, 320], "q = (0, 1/2, 0)": [29, 29, 30, 30, 41, 41, 43, 43, 50, 50, 60, 60, 78, 78, 85, 85, 95, 95, 140, 140, 149, 149, 155, 155, 221, 221, 229, 229, 253, 253, 256, 256, 267, 267, 274, 274, 288, 288, 299, 299, 301, 301, 314, 314, 316, 316, 323, 323], "q = (1/2, 1/2, 1/2)": [31, 31, 31, 31, 41, 41, 42, 42, 52, 52, 55, 55, 83, 83, 83, 83, 130, 130, 132, 132, 155, 155, 155, 155, 229, 229, 238, 238, 247, 247, 257, 257, 272, 272, 274, 274, 288, 288, 290, 290, 299, 299, 306, 306, 316, 316, 321, 321], "q = (1/2, 1/2, 0)": [32, 32, 33, 33, 38, 38, 45, 45, 49, 49, 57, 57, 82, 82, 85, 85, 110, 110, 133, 133, 152, 152, 153, 153, 230, 230, 234, 234, 244, 244, 251, 251, 269, 269, 278, 278, 279, 279, 294, 294, 309, 309, 310, 310, 317, 317, 322, 322]}, "dispersion_cm-1": {"(ζ, 0, 0)": {"ζ = 0": [0, 0, 0, 29, 31, 34, 35, 41, 44, 50, 51, 53, 70, 71, 83, 85, 88, 124, 125, 145, 148, 156, 158, 159, 221, 224, 230, 230, 235, 251, 257, 261, 263, 266, 271, 277, 278, 286, 293, 294, 300, 309, 309, 315, 317, 320, 320, 329], "ζ = 1/4*": [19, 20, 30, 31, 33, 38, 40, 42, 42, 49, 50, 51, 72, 76, 83, 83, 88, 120, 130, 149, 149, 149, 156, 157, 224, 227, 229, 232, 235, 247, 257, 258, 260, 262, 276, 276, 281, 284, 286, 293, 305, 308, 312, 314, 316, 320, 321, 328], "ζ = 1/2": [27, 27, 29, 29, 35, 35, 41, 41, 48, 48, 50, 50, 80, 80, 85, 85, 102, 102, 140, 140, 152, 152, 155, 155, 227, 227, 228, 228, 241, 241, 257, 257, 261, 261, 275, 275, 283, 283, 288, 288, 307, 307, 313, 313, 318, 318, 324, 324]}, "(0, ζ, 0)": {"ζ = 0": [0, 0, 0, 29, 31, 33, 35, 41, 45, 50, 50, 53, 65, 71, 85, 87, 88, 124, 125, 147, 148, 156, 158, 159, 217, 221, 224, 230, 236, 251, 259, 263, 263, 264, 266, 278, 286, 291, 293, 298, 300, 309, 312, 314, 315, 317, 322, 323], "ζ = 1/4*": [18, 18, 31, 33, 38, 39, 39, 45, 46, 48, 49, 56, 70, 75, 84, 88, 88, 112, 132, 145, 147, 153, 157, 157, 218, 222, 225, 232, 243, 254, 255, 261, 261, 268, 270, 278, 286, 291, 295, 297, 301, 306, 313, 313, 316, 317, 322, 323], "ζ = 1/2": [29, 29, 30, 30, 41, 41, 43, 43, 50, 50, 60, 60, 78, 78, 85, 85, 95, 95, 140, 140, 149, 149, 155, 155, 221, 221, 229, 229, 253, 253, 256, 256, 267, 267, 274, 274, 288, 288, 299, 299, 301, 301, 314, 314, 316, 316, 323, 323]}, "(0, 0, ζ)": {"ζ = 0": [0, 0, 0, 30, 31, 33, 36, 41, 44, 50, 50, 53, 65, 75, 83, 86, 88, 124, 125, 145, 148, 156, 158, 159, 217, 223, 230, 230, 236, 251, 258, 261, 263, 266, 271, 278, 286, 286, 293, 294, 300, 309, 309, 314, 315, 320, 323, 326], "ζ = 1/4*": [20, 20, 29, 29, 34, 34, 39, 41, 46, 49, 50, 51, 70, 76, 81, 83, 87, 125, 133, 146, 151, 156, 158, 159, 219, 223, 229, 231, 239, 251, 253, 256, 264, 268, 272, 274, 286, 289, 294, 294, 301, 306, 308, 312, 315, 319, 321, 324], "ζ = 1/2": [27, 27, 28, 28, 33, 33, 37, 37, 48, 48, 52, 52, 78, 78, 80, 80, 110, 110, 143, 143, 154, 154, 161, 161, 221, 221, 230, 230, 245, 245, 250, 250, 268, 268, 272, 272, 291, 291, 293, 293, 305, 305, 306, 306, 317, 317, 321, 321]}}, "density_of_states": {"bin_width_cm-1": 20, "percent_of_modes": [0, 12, 12, 3, 7, 2, 3, 10, 0, 0, 0, 9, 8, 8, 8, 13, 4]}, "mean_frequency_cm-1": 179, "mean_frequency_by_element_cm-1": {"Hg": 58, "Zn": 146, "S": 256}, "debye_temperature_of_the_mean_frequency_K": 343, "widest_gap_cm-1": 56, "branch_groups": [{"branches": 24, "range_cm-1": [0, 161], "kinetic_energy_percent": {"Hg": 48, "Zn": 40, "S": 12}}, {"branches": 24, "range_cm-1": [217, 329], "kinetic_energy_percent": {"S": 88}}], "zero_point_energy_meV_per_atom": 33.2, "vibrational_free_energy_meV_per_atom": {"50 K": 32, "100 K": 26, "200 K": 3, "298 K": -29, "600 K": -173, "1000 K": -421}, "vibrational_entropy_J_per_K_mol_atoms": {"50 K": 7.1, "100 K": 15.1, "200 K": 27.7, "298 K": 36.5, "600 K": 53.2, "1000 K": 65.8}, "isochoric_heat_capacity_J_per_K_mol_atoms": {"50 K": 8.5, "100 K": 14.8, "200 K": 21.1, "298 K": 23.0, "600 K": 24.4, "1000 K": 24.8}, "isochoric_specific_heat_at_298_K_J_per_g_K": 0.279, "mean_on_site_force_constant_N_per_m": {"Hg": 69, "Zn": 105, "S": 132}, "rms_displacement_along_one_axis_at_298_K_Å": {"Hg": 0.155, "Zn": 0.117, "S": 0.11}, "rms_displacement_along_one_axis_at_0_K_Å": {"Hg": 0.045, "Zn": 0.049, "S": 0.051}, "rms_displacement_by_axis_at_298_K_Å": {"Hg": {"a": 0.157, "b": 0.153, "c": 0.155}, "Zn": {"a": 0.117, "b": 0.116, "c": 0.118}, "S": {"a": 0.111, "b": 0.109, "c": 0.111}}}, "ground_state": {"method": "r²SCAN", "program": "dft", "energy_above_hull_meV_per_atom": 22, "magnetic_order": "none"}, "notes_on_the_results": {"notes": ["The zone's boundary is listed only where a wave doubles the cell. The softest mode there has 86% of its kinetic energy on Hg. Hg moves furthest.", "The remaining notes are on the crystal's structure and ground state.", "Without spin–orbit coupling, a narrow gap in r²SCAN of a compound of Sb, Te, Hg or Tl can be too wide as well as too narrow."]}, "run_times": {"this_property": ["r²SCAN single point (16 atoms, 64 k-points): 50 s on 4 vCPUs (Intel Xeon).", "r²SCAN single point, 108 runs: from 11 s (16 atoms, 64 k-points) to 51 s (32 atoms, 32 k-points) on 16 vCPUs (Intel Xeon), summing to 58 min.", "r²SCAN DFPT permittivity and Born charges with their ground state (16 atoms, 72 k-points, 294-point k-mesh for the density and further k-points of its own for the field's response): 3.5 min on 16 vCPUs (Intel Xeon).", "phonopy, phonon spectrum and thermal properties from given force constants (16 atoms): 3 s on 4 vCPUs (AMD EPYC).", "phonopy, phonon density of states from given force constants (16 atoms): 2 s on 4 vCPUs (AMD EPYC).", "phonopy, phonon dispersion from given force constants (16 atoms): 2 s on 4 vCPUs (AMD EPYC).", "Together these used 16 vCPU-hours."]}}